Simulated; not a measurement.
{"series": "Core levels of the products of the adsorption of butanal on Si(100)", "what_changes": "how the surface is ended", "about": "These values are gathered from the members' own records, and the series may have further members that aren't given here. A pair of members is compared in the methods that have both. The methods disagree on it if two put it in opposite orders, each by more than any stated margin, and it's otherwise too close to tell if one is within that margin. Signs are counted likewise. A percentage is null where the mean size is within the margin. Agreement between methods doesn't show that they're right.", "quantities": [{"quantity": "O 1s binding energy from the clean face's vacuum level, in eV", "methods_and_checks": ["Plane-wave PAW DFT in VASP 6.6.1, as the difference of total energies with and without a core hole, corrected on a surface for the hole's periodic images. Each functional takes the same structure, which r²SCAN+rVV10 in our DFT code relaxed, mostly from a learned potential's proposal. Each element's binding energies are tied to one measured line, so the functionals' agreement on their size shows little, and it's their changes between members that test them. The runs have a frozen core, and on our test molecules r²SCAN's 2p shifts of Al, Si, P and S were on average 6 to 7% larger than all-electron PySCF's, by up to 0.6 eV, and some metals' were off by as large a share or more. A small shift whose initial- and final-state parts nearly cancel can be off by a larger one. A member with unlike atoms of an element gives the sort that its note names. Unless the quantity names an element, that atom can be of another element from one member to the next, as the one that binds comes first. Outside metals each face has its own zero, its vacuum level, so a change of binding energy between faces includes that of their potentials, and spectra wouldn't show it as it stands. Members can differ in their site and coverage, and their own records have the known errors."], "members": [{"member": "Si(100)-(2×1), with one Cl on each dimer atom", "note": "1s of O in C4H8O, bonded to C, and to Si of the surface", "r²SCAN": 537.15, "HSE06": 537.15, "PBEsol": 537.19}, {"member": "Si(100)-(2×1), with one H on each dimer atom", "note": "1s of O in C4H9O, bonded to C, and to Si of the surface", "r²SCAN": 536.18, "HSE06": 536.11, "PBEsol": 536.24}, {"member": "Si(100)-(2×1), with one OH and one H on each dimer, and every OH on the same side of the row", "note": "1s of O in C4H8O, bonded to C, and to Si of the surface", "r²SCAN": 536.07, "HSE06": 536.03, "PBEsol": 536.14}], "agreement": {"margin": 0.1, "all methods": {"on_each_member's_sign": {"agree": 3, "disagree": 0}, "on_each_pair's_order": {"agree": 2, "disagree": 0, "too_close_to_tell": 1}}, "HSE06 against r²SCAN": {"on_each_member's_sign": {"agree": 3, "disagree": 0}, "on_each_pair's_order": {"agree": 2, "disagree": 0, "too_close_to_tell": 1}, "mean_difference": -0.0367, "mean_absolute_difference_as_percent_of_the_mean_size": 0.0, "mean_absolute_difference_in_changes_between_members_as_percent_of_their_mean_size": 6.5}, "PBEsol against r²SCAN": {"on_each_member's_sign": {"agree": 3, "disagree": 0}, "on_each_pair's_order": {"agree": 2, "disagree": 0, "too_close_to_tell": 1}, "mean_difference": 0.0567, "mean_absolute_difference_as_percent_of_the_mean_size": 0.0, "mean_absolute_difference_in_changes_between_members_as_percent_of_their_mean_size": 2.8}}}, {"quantity": "shift from free butanal's O bonded to C, in eV", "methods_and_checks": ["Plane-wave PAW DFT in VASP 6.6.1, as the difference of total energies with and without a core hole, corrected on a surface for the hole's periodic images. Each functional takes the same structure, which r²SCAN+rVV10 in our DFT code relaxed, mostly from a learned potential's proposal. Each element's binding energies are tied to one measured line, so the functionals' agreement on their size shows little, and it's their changes between members that test them. The runs have a frozen core, and on our test molecules r²SCAN's 2p shifts of Al, Si, P and S were on average 6 to 7% larger than all-electron PySCF's, by up to 0.6 eV, and some metals' were off by as large a share or more. A small shift whose initial- and final-state parts nearly cancel can be off by a larger one. A member with unlike atoms of an element gives the sort that its note names. Unless the quantity names an element, that atom can be of another element from one member to the next, as the one that binds comes first. Outside metals each face has its own zero, its vacuum level, so a change of binding energy between faces includes that of their potentials, and spectra wouldn't show it as it stands. Members can differ in their site and coverage, and their own records have the known errors."], "members": [{"member": "Si(100)-(2×1), with one Cl on each dimer atom", "note": "1s of O in C4H8O, bonded to C, and to Si of the surface; counted from free butanal's O bonded to C", "r²SCAN": -1.05, "HSE06": -1.05, "PBEsol": -1.1}, {"member": "Si(100)-(2×1), with one H on each dimer atom", "note": "1s of O in C4H9O, bonded to C, and to Si of the surface; counted from free butanal's O bonded to C", "r²SCAN": -2.02, "HSE06": -2.09, "PBEsol": -2.05}, {"member": "Si(100)-(2×1), with one OH and one H on each dimer, and every OH on the same side of the row", "note": "1s of O in C4H8O, bonded to C, and to Si of the surface; counted from free butanal's O bonded to C", "r²SCAN": -2.13, "HSE06": -2.17, "PBEsol": -2.15}], "agreement": {"margin": 0.1, "all methods": {"on_each_member's_sign": {"agree": 3, "disagree": 0}, "on_each_pair's_order": {"agree": 2, "disagree": 0, "too_close_to_tell": 1}}, "HSE06 against r²SCAN": {"on_each_member's_sign": {"agree": 3, "disagree": 0}, "on_each_pair's_order": {"agree": 2, "disagree": 0, "too_close_to_tell": 1}, "mean_difference": -0.0367, "mean_absolute_difference_as_percent_of_the_mean_size": 2.1, "mean_absolute_difference_in_changes_between_members_as_percent_of_their_mean_size": 6.5}, "PBEsol against r²SCAN": {"on_each_member's_sign": {"agree": 3, "disagree": 0}, "on_each_pair's_order": {"agree": 2, "disagree": 0, "too_close_to_tell": 1}, "mean_difference": -0.0333, "mean_absolute_difference_as_percent_of_the_mean_size": 1.9, "mean_absolute_difference_in_changes_between_members_as_percent_of_their_mean_size": 2.8}}}, {"quantity": "C 1s binding energy from the clean face's vacuum level, in eV", "methods_and_checks": ["Plane-wave PAW DFT in VASP 6.6.1, as the difference of total energies with and without a core hole, corrected on a surface for the hole's periodic images. Each functional takes the same structure, which r²SCAN+rVV10 in our DFT code relaxed, mostly from a learned potential's proposal. Each element's binding energies are tied to one measured line, so the functionals' agreement on their size shows little, and it's their changes between members that test them. The runs have a frozen core, and on our test molecules r²SCAN's 2p shifts of Al, Si, P and S were on average 6 to 7% larger than all-electron PySCF's, by up to 0.6 eV, and some metals' were off by as large a share or more. A small shift whose initial- and final-state parts nearly cancel can be off by a larger one. A member with unlike atoms of an element gives the sort that its note names. Unless the quantity names an element, that atom can be of another element from one member to the next, as the one that binds comes first. Outside metals each face has its own zero, its vacuum level, so a change of binding energy between faces includes that of their potentials, and spectra wouldn't show it as it stands. Members can differ in their site and coverage, and their own records have the known errors."], "members": [{"member": "Si(100)-(2×1), with one Cl on each dimer atom", "note": "1s of C in C4H8O, bonded to H, O and C, and to Si of the surface", "r²SCAN": 290.82, "HSE06": 290.92, "PBEsol": 290.81}, {"member": "Si(100)-(2×1), with one H on each dimer atom", "note": "1s of C in C4H9O, bonded to 2 H, O and C", "r²SCAN": 290.71, "HSE06": 290.73, "PBEsol": 290.66}, {"member": "Si(100)-(2×1), with one OH and one H on each dimer, and every OH on the same side of the row", "note": "1s of C in C4H8O, bonded to H, O and C, and to Si of the surface", "r²SCAN": 290.0, "HSE06": 290.08, "PBEsol": 290.02}], "agreement": {"margin": 0.1, "all methods": {"on_each_member's_sign": {"agree": 3, "disagree": 0}, "on_each_pair's_order": {"agree": 3, "disagree": 0}}, "HSE06 against r²SCAN": {"on_each_member's_sign": {"agree": 3, "disagree": 0}, "on_each_pair's_order": {"agree": 3, "disagree": 0}, "mean_difference": 0.0667, "mean_absolute_difference_as_percent_of_the_mean_size": 0.0, "mean_absolute_difference_in_changes_between_members_as_percent_of_their_mean_size": 9.8}, "PBEsol against r²SCAN": {"on_each_member's_sign": {"agree": 3, "disagree": 0}, "on_each_pair's_order": {"agree": 3, "disagree": 0}, "mean_difference": -0.0133, "mean_absolute_difference_as_percent_of_the_mean_size": 0.0, "mean_absolute_difference_in_changes_between_members_as_percent_of_their_mean_size": 8.5}}}, {"quantity": "shift from free butanal's C bonded to H, O and C, in eV", "methods_and_checks": ["Plane-wave PAW DFT in VASP 6.6.1, as the difference of total energies with and without a core hole, corrected on a surface for the hole's periodic images. Each functional takes the same structure, which r²SCAN+rVV10 in our DFT code relaxed, mostly from a learned potential's proposal. Each element's binding energies are tied to one measured line, so the functionals' agreement on their size shows little, and it's their changes between members that test them. The runs have a frozen core, and on our test molecules r²SCAN's 2p shifts of Al, Si, P and S were on average 6 to 7% larger than all-electron PySCF's, by up to 0.6 eV, and some metals' were off by as large a share or more. A small shift whose initial- and final-state parts nearly cancel can be off by a larger one. A member with unlike atoms of an element gives the sort that its note names. Unless the quantity names an element, that atom can be of another element from one member to the next, as the one that binds comes first. Outside metals each face has its own zero, its vacuum level, so a change of binding energy between faces includes that of their potentials, and spectra wouldn't show it as it stands. Members can differ in their site and coverage, and their own records have the known errors."], "members": [{"member": "Si(100)-(2×1), with one Cl on each dimer atom", "note": "1s of C in C4H8O, bonded to H, O and C, and to Si of the surface; counted from free butanal's C bonded to H, O and C", "r²SCAN": -2.84, "HSE06": -2.86, "PBEsol": -2.78}, {"member": "Si(100)-(2×1), with one H on each dimer atom", "note": "1s of C in C4H9O, bonded to 2 H, O and C; counted from free butanal's C bonded to H, O and C", "r²SCAN": -2.94, "HSE06": -3.05, "PBEsol": -2.93}, {"member": "Si(100)-(2×1), with one OH and one H on each dimer, and every OH on the same side of the row", "note": "1s of C in C4H8O, bonded to H, O and C, and to Si of the surface; counted from free butanal's C bonded to H, O and C", "r²SCAN": -3.66, "HSE06": -3.71, "PBEsol": -3.57}], "agreement": {"margin": 0.1, "all methods": {"on_each_member's_sign": {"agree": 3, "disagree": 0}, "on_each_pair's_order": {"agree": 2, "disagree": 0, "too_close_to_tell": 1}}, "HSE06 against r²SCAN": {"on_each_member's_sign": {"agree": 3, "disagree": 0}, "on_each_pair's_order": {"agree": 2, "disagree": 0, "too_close_to_tell": 1}, "mean_difference": -0.06, "mean_absolute_difference_as_percent_of_the_mean_size": 1.9, "mean_absolute_difference_in_changes_between_members_as_percent_of_their_mean_size": 11.0}, "PBEsol against r²SCAN": {"on_each_member's_sign": {"agree": 3, "disagree": 0}, "on_each_pair's_order": {"agree": 2, "disagree": 0, "too_close_to_tell": 1}, "mean_difference": 0.0533, "mean_absolute_difference_as_percent_of_the_mean_size": 1.7, "mean_absolute_difference_in_changes_between_members_as_percent_of_their_mean_size": 9.8}}}, {"quantity": "shift from free butanal's C bonded to 2 H and 2 C, in eV", "methods_and_checks": ["Plane-wave PAW DFT in VASP 6.6.1, as the difference of total energies with and without a core hole, corrected on a surface for the hole's periodic images. Each functional takes the same structure, which r²SCAN+rVV10 in our DFT code relaxed, mostly from a learned potential's proposal. Each element's binding energies are tied to one measured line, so the functionals' agreement on their size shows little, and it's their changes between members that test them. The runs have a frozen core, and on our test molecules r²SCAN's 2p shifts of Al, Si, P and S were on average 6 to 7% larger than all-electron PySCF's, by up to 0.6 eV, and some metals' were off by as large a share or more. A small shift whose initial- and final-state parts nearly cancel can be off by a larger one. A member with unlike atoms of an element gives the sort that its note names. Unless the quantity names an element, that atom can be of another element from one member to the next, as the one that binds comes first. Outside metals each face has its own zero, its vacuum level, so a change of binding energy between faces includes that of their potentials, and spectra wouldn't show it as it stands. Members can differ in their site and coverage, and their own records have the known errors."], "members": [{"member": "Si(100)-(2×1), with one Cl on each dimer atom", "note": "1s of C in C4H8O, bonded to 2 H and 2 C; counted from free butanal's C bonded to 2 H and 2 C (the one at 290.87 eV in r²SCAN, 1.52 and 1.52 Å from its heavy neighbours). Of its like atoms that share a line, only the one with the hole gives the shift. They differ in the gas, so a step to another member can include a change of atom.", "r²SCAN": -1.13, "HSE06": -1.13, "PBEsol": -1.18}, {"member": "Si(100)-(2×1), with one H on each dimer atom", "note": "1s of C in C4H9O, bonded to 2 H and 2 C; counted from free butanal's C bonded to 2 H and 2 C (the one at 290.87 eV in r²SCAN, 1.52 and 1.52 Å from its heavy neighbours). Of its like atoms that share a line, only the one with the hole gives the shift. They differ in the gas, so a step to another member can include a change of atom.", "r²SCAN": -1.65, "HSE06": -1.67, "PBEsol": -1.7}, {"member": "Si(100)-(2×1), with one OH and one H on each dimer, and every OH on the same side of the row", "note": "1s of C in C4H8O, bonded to 2 H and 2 C; counted from free butanal's C bonded to 2 H and 2 C (the one at 290.87 eV in r²SCAN, 1.52 and 1.52 Å from its heavy neighbours). Of its like atoms that share a line, only the one with the hole gives the shift. They differ in the gas, so a step to another member can include a change of atom.", "r²SCAN": -1.4, "HSE06": -1.4, "PBEsol": -1.44}], "agreement": {"margin": 0.1, "all methods": {"on_each_member's_sign": {"agree": 3, "disagree": 0}, "on_each_pair's_order": {"agree": 3, "disagree": 0}}, "HSE06 against r²SCAN": {"on_each_member's_sign": {"agree": 3, "disagree": 0}, "on_each_pair's_order": {"agree": 3, "disagree": 0}, "mean_difference": -0.00667, "mean_absolute_difference_as_percent_of_the_mean_size": 0.5, "mean_absolute_difference_in_changes_between_members_as_percent_of_their_mean_size": 3.8}, "PBEsol against r²SCAN": {"on_each_member's_sign": {"agree": 3, "disagree": 0}, "on_each_pair's_order": {"agree": 3, "disagree": 0}, "mean_difference": -0.0467, "mean_absolute_difference_as_percent_of_the_mean_size": 3.3, "mean_absolute_difference_in_changes_between_members_as_percent_of_their_mean_size": 1.9}}}, {"quantity": "shift from free butanal's C bonded to 3 H and C, in eV", "methods_and_checks": ["Plane-wave PAW DFT in VASP 6.6.1, as the difference of total energies with and without a core hole, corrected on a surface for the hole's periodic images. Each functional takes the same structure, which r²SCAN+rVV10 in our DFT code relaxed, mostly from a learned potential's proposal. Each element's binding energies are tied to one measured line, so the functionals' agreement on their size shows little, and it's their changes between members that test them. The runs have a frozen core, and on our test molecules r²SCAN's 2p shifts of Al, Si, P and S were on average 6 to 7% larger than all-electron PySCF's, by up to 0.6 eV, and some metals' were off by as large a share or more. A small shift whose initial- and final-state parts nearly cancel can be off by a larger one. A member with unlike atoms of an element gives the sort that its note names. Unless the quantity names an element, that atom can be of another element from one member to the next, as the one that binds comes first. Outside metals each face has its own zero, its vacuum level, so a change of binding energy between faces includes that of their potentials, and spectra wouldn't show it as it stands. Members can differ in their site and coverage, and their own records have the known errors."], "members": [{"member": "Si(100)-(2×1), with one Cl on each dimer atom", "note": "1s of C in C4H8O, bonded to 3 H and C; counted from free butanal's C bonded to 3 H and C", "r²SCAN": -0.85, "HSE06": -0.85, "PBEsol": -0.89}, {"member": "Si(100)-(2×1), with one H on each dimer atom", "note": "1s of C in C4H9O, bonded to 3 H and C; counted from free butanal's C bonded to 3 H and C", "r²SCAN": -1.32, "HSE06": -1.34, "PBEsol": -1.36}, {"member": "Si(100)-(2×1), with one OH and one H on each dimer, and every OH on the same side of the row", "note": "1s of C in C4H8O, bonded to 3 H and C; counted from free butanal's C bonded to 3 H and C", "r²SCAN": -1.33, "HSE06": -1.32, "PBEsol": -1.37}], "agreement": {"margin": 0.1, "all methods": {"on_each_member's_sign": {"agree": 3, "disagree": 0}, "on_each_pair's_order": {"agree": 2, "disagree": 0, "too_close_to_tell": 1}}, "HSE06 against r²SCAN": {"on_each_member's_sign": {"agree": 3, "disagree": 0}, "on_each_pair's_order": {"agree": 2, "disagree": 0, "too_close_to_tell": 1}, "mean_difference": -0.00333, "mean_absolute_difference_as_percent_of_the_mean_size": 0.9, "mean_absolute_difference_in_changes_between_members_as_percent_of_their_mean_size": 6.3}, "PBEsol against r²SCAN": {"on_each_member's_sign": {"agree": 3, "disagree": 0}, "on_each_pair's_order": {"agree": 2, "disagree": 0, "too_close_to_tell": 1}, "mean_difference": -0.04, "mean_absolute_difference_as_percent_of_the_mean_size": 3.4, "mean_absolute_difference_in_changes_between_members_as_percent_of_their_mean_size": 0.0}}}, {"quantity": "shift from the substrate's own line, of a surface atom that the species has changed, in eV", "methods_and_checks": ["Plane-wave PAW DFT in VASP 6.6.1, as the difference of total energies with and without a core hole, corrected on a surface for the hole's periodic images. Each functional takes the same structure, which r²SCAN+rVV10 in our DFT code relaxed, mostly from a learned potential's proposal. Each element's binding energies are tied to one measured line, so the functionals' agreement on their size shows little, and it's their changes between members that test them. The runs have a frozen core, and on our test molecules r²SCAN's 2p shifts of Al, Si, P and S were on average 6 to 7% larger than all-electron PySCF's, by up to 0.6 eV, and some metals' were off by as large a share or more. A small shift whose initial- and final-state parts nearly cancel can be off by a larger one. A member with unlike atoms of an element gives the sort that its note names. Unless the quantity names an element, that atom can be of another element from one member to the next, as the one that binds comes first. Outside metals each face has its own zero, its vacuum level, so a change of binding energy between faces includes that of their potentials, and spectra wouldn't show it as it stands. Members can differ in their site and coverage, and their own records have the known errors."], "members": [{"member": "Si(100)-(2×1), with one Cl on each dimer atom", "note": "2p3/2 of surface Si bonded to Cl and 2 Si, and to O of the species", "r²SCAN": 1.47, "HSE06": 1.46, "PBEsol": 1.29}, {"member": "Si(100)-(2×1), with one H on each dimer atom", "note": "2p3/2 of surface Si bonded to 3 Si, and to O of the species", "r²SCAN": 0.83, "HSE06": 0.83, "PBEsol": 0.74}, {"member": "Si(100)-(2×1), with one OH and one H on each dimer, and every OH on the same side of the row", "note": "2p3/2 of surface Si bonded to O and 2 Si, and to O of the species", "r²SCAN": 1.62, "HSE06": 1.59, "PBEsol": 1.43}], "agreement": {"margin": 0.1, "all methods": {"on_each_member's_sign": {"agree": 3, "disagree": 0}, "on_each_pair's_order": {"agree": 3, "disagree": 0}}, "HSE06 against r²SCAN": {"on_each_member's_sign": {"agree": 3, "disagree": 0}, "on_each_pair's_order": {"agree": 3, "disagree": 0}, "mean_difference": -0.0133, "mean_absolute_difference_as_percent_of_the_mean_size": 1.0, "mean_absolute_difference_in_changes_between_members_as_percent_of_their_mean_size": 3.8}, "PBEsol against r²SCAN": {"on_each_member's_sign": {"agree": 3, "disagree": 0}, "on_each_pair's_order": {"agree": 3, "disagree": 0}, "mean_difference": -0.153, "mean_absolute_difference_as_percent_of_the_mean_size": 11.7, "mean_absolute_difference_in_changes_between_members_as_percent_of_their_mean_size": 12.7}}}]}